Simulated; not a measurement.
{"formula": "CaZnF5", "space_group": "C2/c", "property": "magnetic moments under pressure", "method": {"name": "r²SCAN, from cells of slightly less and more volume with the shape and atoms relaxed, at 0 K", "program": "dft", "known_error": "In our tests of r²SCAN on three strongly magnetic metals, the net moment's fall with pressure was within 12% of the measured one in two of them, but three times too small in YFe₂, and in 29 crystals whose d ln m/d ln V was 1 or more, another meta-GGA found no magnetic order in half, and typically differed by a factor of two in the rest."}, "notes": ["The remaining notes are on the crystal's structure and ground state.", "Without a U, r²SCAN can turn an insulating oxide or halide with moments into a metal.", "r²SCAN can give a metal moments that are too large, or that the real one lacks, and can choose the wrong order."], "caution": "Some of these results are doubtful; see the notes after them.", "structure": {"cell": {"a": 8.982, "b": 6.369, "c": 7.718, "beta": 115.49}, "sites": [["Ca", "4e", 0, 0.4502, 0.25], ["Zn", "4a", 0, 0, 0], ["F", "4e", 0, 0.08, 0.25], ["F", "8f", 0.0077, 0.3019, 0.9714], ["F", "8f", 0.2267, 0.0138, 0.6157]], "relaxed_in": "r²SCAN", "starting_structure": "a calculated one from the Alexandria database"}, "values": {"log_moment_slope_with_log_volume": 0.06, "hydrostatic_bulk_modulus_GPa": 74.4}, "ground_state": {"method": "r²SCAN", "program": "dft", "energy_above_hull_meV_per_atom": 67, "magnetic_order": "ferromagnetic", "kind_of_order_is_decided_in_this_method": false}, "notes_on_the_results": {"notes": ["With 2% less and more volume (steps of 0.02 in ln V), and the shape and atoms relaxed, in the same magnetic order, the pressure changes by +1.55 and −1.43 GPa, which is a bulk modulus of 74.4 GPa. Each 1% of volume changes a by 0.26%, b by 0.34% and c by 0.36%, and the angles too.", "The integral of the spin density's size, which is 0.16 μB per atom, changes by −0.13% when squeezed and by +0.13% when stretched, so d ln m/d ln V is 0.06. The net moment doesn't change.", "Its elastic constants didn't settle whether the structure is mechanically stable, and these results are for it with its symmetry kept.", "The remaining notes are on the crystal's structure and ground state.", "The magnetic order is undecided, since the lowest states are too close to rank with confidence."]}, "run_times": {"this_property": ["r²SCAN relaxation in a fixed cell, 9 runs (14 atoms, 432 k-points, spin-polarised): from 18 s (1 step) to 50 s (5 steps) on 16 vCPUs (AMD EPYC), summing to 6.0 min."]}}